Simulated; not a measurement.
{"formula": "Cs2SO4", "space_group": "Pnma", "property": "the optical frequencies, with the atoms that move in each", "method": {"name": "lattice dynamics at Γ, starting from the crystal as relaxed in vdW-DF3-opt2", "program": "VASP 6.6.1", "run_in": "vdW-DF3-opt2", "as_run": ["VASP calculated the vibrations at Γ from displacements in vdW-DF3-opt2, for the relaxed crystal."], "in_general": "The harmonic frequencies at the zone centre of the primitive cell are calculated in the ground state's own method and magnetic order, for a metal or an insulator. They leave out the longitudinal shift, anharmonicity and the rest of the zone, so they can't show that a crystal is stable. Against 15 or more crystals' measurements, r²SCAN's and HSE06's highest frequency was typically 2 or 3% off, more if soft. Our DFT code gives the force constants, or VASP the forces on displaced atoms, from which our own scripts take them. The scripts impose the crystal's symmetry and the acoustic sum rule, and find the modes."}, "notes": ["VASP calculated the vibrations at Γ from displacements in vdW-DF3-opt2, for the relaxed crystal."], "values": {"lowest_optical_vibration_at_Γ_in_cm⁻¹": 40, "highest_vibration_at_Γ_without_the_longitudinal_shift_in_cm⁻¹": 1086}, "structure": {"cell": {"a": 8.19, "b": 6.205, "c": 10.86}, "sites": [["Cs", "4c", 0.0136, 0.25, 0.1984], ["Cs", "4c", 0.3262, 0.25, 0.9084], ["S", "4c", 0.2584, 0.25, 0.583], ["O", "4c", 0.2025, 0.25, 0.4512], ["O", "4c", 0.4406, 0.25, 0.5897], ["O", "8d", 0.1925, 0.0528, 0.6456]], "relaxed_in": "vdW-DF3-opt2", "starting_structure": "a measured one from the Crystallography Open Database"}, "notes_on_the_results": {"notes": ["Optical vibrations at Γ in cm⁻¹, each with the element that has the largest share of its kinetic energy: 40 (78% Cs), 46 (85% Cs), 51 (79% Cs), 52 (89% Cs), 53 (88% Cs), 55 (100% Cs), 57 (78% Cs), 58 (93% Cs), 60 (82% Cs), 60 (97% Cs), 61 (98% Cs), 62 (98% Cs), 63 (88% Cs), 65 (93% Cs), 67 (99% Cs), 71 (94% Cs), 73 (85% Cs), 73 (95% Cs), 74 (99% Cs), 83 (88% Cs), 87 (89% Cs), 90 (76% O), 92 (76% O), 103 (77% O), 104 (64% O), 104 (74% O), 106 (80% O), 109 (64% O), 112 (60% O), 113 (91% O), 115 (97% O), 115 (59% O), 116 (88% O), 116 (51% O), 116 (95% O), 122 (97% O), 123 (62% O), 123 (73% O), 125 (78% O), 126 (70% O), 128 (77% O), 129 (77% O), 132 (67% O), 132 (84% O), 142 (67% O), 416 (100% O), 418 (100% O), 419 (100% O), 422 (100% O), 422 (100% O), 422 (100% O), 424 (100% O), 424 (100% O), 570 (78% O), 571 (78% O), 573 (79% O), 574 (78% O), 575 (77% O), 575 (77% O), 576 (78% O), 576 (78% O), 578 (78% O), 578 (80% O), 580 (79% O), 586 (81% O), 918 (100% O), 918 (100% O), 918 (100% O), 918 (100% O), 1033 (54% O), 1039 (54% O), 1039 (54% O), 1040 (54% O), 1040 (55% O), 1042 (54% O), 1042 (54% O), 1052 (55% O), 1065 (55% O), 1069 (54% O), 1086 (54% O), 1086 (54% O). In a polar crystal these are the transverse frequencies.", "Each element's frequency in cm⁻¹, if one of its atoms moved in every primitive cell, all in step, with the other atoms held, as a root mean square over sites and directions: Cs 70, S 762 and O 566. The root mean square of all the frequencies at Γ, with the three acoustic ones as zero, is 517 cm⁻¹."]}, "run_times": {"this_calculation": ["VASP, vdW-DF3-opt2 forces in one displaced cell for Γ phonons, 26 runs (28 atoms, 24 k-points): 7.1 to 16 min each on 16 vCPUs, summing to 4.1 h."]}}